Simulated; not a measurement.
{"step": "Si–N + H₂ → Si–H + H–N", "site": "one of the stack's own Si–N bonds", "place": "0.2 Å into the amorphous SiO₂ from interface 1, strained Si₀.₇₅Ge₀.₂₅(110) under nitrided SiO₂", "stack": "nitrided SiO₂ on strained Si₀.₇₅Ge₀.₂₅(110)", "series": ["the step X–Y + H₂ → X–H + H–Y (X and Y are the bond's own atoms), at the bonds of one interface in a stack of nitrided SiO₂ on strained Si₀.₇₅Ge₀.₂₅(110), at interface 1, strained Si₀.₇₅Ge₀.₂₅(110) under nitrided SiO₂"], "model": "The clean cell has 235 atoms and is 10.9 × 11.5 Å in the plane. It repeats 19 Å of Si₀.₇₅Ge₀.₂₅ and 13 Å of amorphous SiO₂, with no vacuum. In the plane the Si₀.₇₅Ge₀.₂₅ has r²SCAN's lattice constant of Si (a = 5.444 Å). The alloy has its share of Ge in each plane, at random, but its atoms that bond to the film's anions are all Si, and so are those that bear H. Its band edges are those of a 16-atom cell, which in r²SCAN lay within 0.06 eV (about 10% of the gap) of the mean of six random 64-atom ones. The film is one small, fully bonded network of about 2.3 g/cm³, which stands in for the glass. It has five N atoms near interface 1 and three near interface 2, but its band edges and permittivity are taken as the pure oxide's. The channel's atoms with one, two and three bonds to O or N number 11, 0 and 0 at interface 1, and 10, 0 and 1 at interface 2. The cell has the bonds of a model of nitrided SiO₂ on Si(110). That is one of 48 networks that were annealed by switching bonds under a model of springs, with four H atoms on chosen sorts of site. The learned potential PET-MAD relaxed the lowest, and r²SCAN chose among eight for a low energy, a clean gap, a small field in the channel and a usual density. The cell was aged until 47 anneals and pushes with PET-MAD proposed nothing that r²SCAN put 0.01 eV lower. r²SCAN then relaxed its atoms and its period. A real interface has many local structures, and this is only one.", "method": "Plane-wave PAW DFT in our DFT code, with waves that fade out about a cutoff of 510 eV and end at 561, the one k-point (¼, ¼, ¼) and 0.01 eV of Gaussian smearing. A model of springs sketched routes for this step, with its possible partners and the sides from which they meet. PET-MAD and another learned potential followed those, and proposed 2 routes. The meta-GGA r²SCAN took a single point at each one's top, and relaxed the ends of each, with all atoms free in a fixed lattice. It ran a climbing-image nudged elastic band of five inner images on 1 of them. The screened hybrid HSE06 then relaxed that route's ends and band again. The values in the double range-separated hybrid HISS are single points on HSE06's structures. The values in r²SCAN+rVV10 and the GGA RPBE are single points on r²SCAN's structures. The periodic images of each stage's fitted dipole are removed by this study's own model of layered dielectrics. Every functional's start, top and end were solved with a search for lower electronic states. This is one step at one site of one model, and another mechanism can be lower. The energies have no vibrations, tunnelling or temperature.", "known_errors": "Against 10 measured activation energies of H₂'s reaction with dangling bonds and of the H's loss, with zero-point terms, HSE06 was 0.35 eV off on average (16% of their size). That missed our marks, but beat predicting no change between like cases. The others' mean misses were: HISS 0.36 eV (17%), r²SCAN 0.39 eV (18%). At the Si and Ge of a channel, its barriers counted from H₂ in the gas were on average 0.33 eV too low (21%), and its energies to free an H atom 0.48 eV too high (18%). Some of the measured barriers count from H₂ dissolved in the oxide, which could move that first error by 0.1 eV (6%) either way. Those are all in Si, SiGe, SiC or SiO₂, and no other material's, passivant's or step's energy was checked. In 162 cases drawn at random, a wider search from another seed found a top over 0.1 eV lower in r²SCAN for 11, by up to 1.05 eV (65% of its barrier). In 124 cases, VASP's r²SCAN barrier on the same structures differed by 0.01 eV on average (0.9%).", "notes": ["In HSE06 and r²SCAN an atom over 5 Å away moves by over 0.4 Å between the ends, so the energies may include a change in the stack itself."], "conventions": "The reaction energy is the end's less the start's. Each is this route's own local minimum, with the reactants or the products side by side, and their lowest form can lie well under it. Atoms keep their numbers in the clean stack, but for added ones and the site's own H, which follow those, and z runs across the layers. Each near atom is given in one periodic image, so a bond may cross the cell's edge. An IAO charge is an atom's charge in our DFT code's intrinsic atomic orbitals.", "bonds_in_HSE06": {"broken": ["Si110–N124", "H236–H237"], "formed": ["Si110–H236", "N124–H237"]}, "barrier_eV": {"HSE06": 1.06, "HISS": 1.19, "r²SCAN": 1.01, "r²SCAN+rVV10": 1.02, "RPBE": 0.99}, "reverse_barrier_eV": {"HSE06": 1.9, "HISS": 2.1, "r²SCAN": 1.85, "r²SCAN+rVV10": 1.83, "RPBE": 1.76}, "reaction_energy_eV": {"HSE06": -0.84, "HISS": -0.91, "r²SCAN": -0.83, "r²SCAN+rVV10": -0.81, "RPBE": -0.77}, "eV over the neutral site alone and H₂ in the gas": {"start": {"HSE06": 1.13, "HISS": 1.1, "r²SCAN": 1.15, "r²SCAN+rVV10": 1.06, "RPBE": 1.47}, "top": {"HSE06": 2.2, "HISS": 2.29, "r²SCAN": 2.16, "r²SCAN+rVV10": 2.07, "RPBE": 2.46}, "end": {"HSE06": 0.29, "HISS": 0.19, "r²SCAN": 0.31, "r²SCAN+rVV10": 0.24, "RPBE": 0.71}}, "agreement_of_the_functionals": {"spread_of_the_barrier": "0.20 eV, or 19% of HSE06's barrier", "all_give_the_reaction_energy_one_sign": true}, "paths": {"HSE06": {"distance_along_it_angstrom": [0.0, 1.1, 2.33, 4.02, 4.97, 5.39, 7.08], "uncorrected_energy_eV": [0.0, 0.03, 1.06, -0.48, -0.65, -0.72, -0.84], "lengths_angstrom": {"Si110–N124": [1.8, 1.82, 2.06, 3.06, 3.17, 3.19, 3.19], "Si110–H236": [2.57, 2.35, 1.69, 1.49, 1.49, 1.49, 1.47], "N124–H237": [2.8, 2.24, 1.3, 1.02, 1.02, 1.01, 1.02], "H236–H237": [0.75, 0.74, 1.02, 1.49, 1.48, 1.65, 2.94]}}, "r²SCAN": {"distance_along_it_angstrom": [0.0, 0.93, 2.22, 3.38, 4.55, 5.62, 6.78], "uncorrected_energy_eV": [0.0, 0.02, 1.02, -0.33, -0.64, -0.79, -0.83], "lengths_angstrom": {"Si110–N124": [1.81, 1.82, 2.12, 2.94, 3.16, 3.19, 3.21], "Si110–H236": [2.57, 2.41, 1.69, 1.5, 1.49, 1.48, 1.48], "N124–H237": [2.67, 2.24, 1.32, 1.02, 1.02, 1.01, 1.02], "H236–H237": [0.75, 0.74, 0.99, 1.42, 1.51, 2.05, 3.0]}}}, "hydrogen's_vibrations_in_r²SCAN": {"moving_atoms_with_all_others_held": ["H236", "H237"], "harmonic_modes_per_cm": {"start": [201, 413, 510, 662, 887, 4164], "top": ["1256i", 569, 1149, 1260, 1671, 1851], "end": [343, 613, 706, 1187, 2227, 3351], "H₂ in the gas": [4437]}, "zero_point_energy_to_add_eV": {"barrier": {"H": -0.021, "D": -0.015}, "top_over_H₂_in_the_gas": {"H": 0.13, "D": 0.09}, "reverse_barrier": {"H": -0.12, "D": -0.085}, "reaction_energy": {"H": 0.099, "D": 0.07}}}, "rates": {"about": "Estimates as (kT/h) exp(−barrier/kT), with any zero-point term above, and with no entropy or tunnelling. They are for atoms that already lie as at that end, so the supply of a reactant isn't in them. A barrier under 0.15 eV has none, nor has a path with no top between its ends, or an end that is held or that lies over a dip. The isotope ratio is from the harmonic partition functions of the modes above. An error of 0.1 eV is a factor of 18 at 125 °C, and of 6 at 400 °C.", "forward at 125 °C": {"log10_per_second": {"HSE06": -0.2, "HISS": -1.9, "r²SCAN": 0.4, "r²SCAN+rVV10": 0.3, "RPBE": 0.7}, "spread_in_decades": 2.6, "rate_over_that_with_D_for_every_moving_H": 2.0}, "forward at 400 °C": {"log10_per_second": {"HSE06": 5.4, "HISS": 4.4, "r²SCAN": 5.7, "r²SCAN+rVV10": 5.7, "RPBE": 5.9}, "spread_in_decades": 1.5, "rate_over_that_with_D_for_every_moving_H": 1.9}, "reverse at 125 °C": {"log10_per_second": {"HSE06": -9.6, "HISS": -12.1, "r²SCAN": -9.0, "r²SCAN+rVV10": -8.7, "RPBE": -7.8}, "spread_in_decades": 4.3, "rate_over_that_with_D_for_every_moving_H": 3.5}, "reverse at 400 °C": {"log10_per_second": {"HSE06": -0.2, "HISS": -1.7, "r²SCAN": 0.2, "r²SCAN+rVV10": 0.3, "RPBE": 0.9}, "spread_in_decades": 2.6, "rate_over_that_with_D_for_every_moving_H": 2.3}}, "electrons_in_HSE06": {"gap of Si₀.₇₅Ge₀.₂₅, eV": 0.9, "start": {"iao_charges": {"H236": 0.07, "H237": -0.07, "Si110": 0.36, "N124": -1.12}}, "top": {"iao_charges": {"H236": -0.16, "H237": 0.23, "Si110": 0.3, "N124": -1.09}}, "end": {"iao_charges": {"H236": -0.07, "H237": 0.31, "Si110": 0.0, "N124": -1.09}}}, "ends_in_HSE06": {"start": [{"atom": "H236", "bonds_angstrom": {"H237": 0.749}}, {"atom": "H237", "bonds_angstrom": {"H236": 0.749}}, {"atom": "Si110", "bonds_angstrom": {"N124": 1.805, "Si111": 2.295, "Si99": 2.35, "Si120": 2.46}, "bond_angles_degrees": [88.9, 106.5, 108.6, 113.0, 113.9, 124.3]}, {"atom": "N124", "bonds_angstrom": {"Si154": 1.71, "Si135": 1.737, "Si110": 1.805}, "bond_angles_degrees": [103.3, 118.5, 137.9]}], "end": [{"atom": "H236", "bonds_angstrom": {"Si110": 1.475}}, {"atom": "H237", "bonds_angstrom": {"N124": 1.015}}, {"atom": "Si110", "bonds_angstrom": {"H236": 1.475, "Si99": 2.29, "Si120": 2.341, "Si111": 2.352}, "bond_angles_degrees": [100.3, 103.6, 110.4, 111.9, 112.5, 117.4]}, {"atom": "N124", "bonds_angstrom": {"H237": 1.015, "Si135": 1.69, "Si154": 1.7}, "bond_angles_degrees": [105.9, 110.4, 141.6]}]}, "near_atoms_in_HSE06_angstrom": {"start": {"H237": [-0.06, 1.03, -1.32], "H236": [-0.6, 1.15, -0.81], "N124": [0.29, -1.21, 0.32], "Si110": [0.91, -0.87, -1.34], "Si154": [-1.21, -1.54, 1.07], "Si135": [1.74, -1.32, 1.27], "O222": [-2.21, 1.45, -0.15], "O181": [2.07, 0.24, 1.54], "O176": [-0.42, 1.85, 1.84], "O216": [-1.97, -0.25, 1.74], "Si153": [-1.91, 1.33, 1.44], "Si120": [2.39, 1.1, -1.47], "O220": [0.33, 3.28, -0.14], "O196": [-2.17, -2.34, 0.06], "Si99": [-0.43, -0.82, -3.27], "O168": [2.75, -2.22, 0.33], "Si114": [1.08, 3.03, -1.59], "Si111": [2.21, -2.75, -1.19], "Si119": [-3.16, 1.17, -1.48], "O205": [-0.87, -2.48, 2.33], "O192": [1.79, -1.93, 2.76], "Si97": [-1.77, 1.1, -3.36], "Si103": [-0.37, 2.97, -3.38], "Si115": [0.91, -4.79, -1.29], "Si163": [-1.17, -3.92, 2.96], "O182": [-0.16, -5.25, -0.11], "O177": [-1.78, -4.9, 1.85], "O225": [0.2, -4.6, 3.49]}, "top, those over 0.1 Å from the start": {"H237": [0.0, 0.0, 0.0], "H236": [-0.05, 0.61, -0.81], "N124": [0.22, -1.19, 0.47], "Si110": [0.87, -0.68, -1.41], "Si154": [-1.3, -1.58, 1.18], "O222": [-2.09, 1.44, -0.19], "Si111": [2.1, -2.68, -1.19], "O205": [-1.0, -2.48, 2.47]}, "end, those over 0.1 Å from the start": {"H237": [0.16, -2.86, 0.63], "H236": [-0.06, -0.21, -0.63], "N124": [0.14, -1.95, 1.08], "Si110": [0.94, -0.54, -1.66], "Si154": [-1.49, -1.68, 1.51], "Si135": [1.7, -1.44, 1.45], "O222": [-1.98, 1.39, -0.22], "O181": [1.79, 0.19, 1.42], "O216": [-1.94, -0.17, 1.86], "Si120": [2.42, 1.28, -1.58], "O196": [-2.34, -2.33, 0.29], "Si99": [-0.4, -0.72, -3.5], "O168": [2.66, -2.18, 0.33], "Si114": [1.04, 3.14, -1.62], "Si111": [2.08, -2.54, -1.2], "Si119": [-3.01, 1.21, -1.5], "O205": [-1.69, -2.51, 2.89], "O192": [2.15, -1.88, 2.91], "Si97": [-1.74, 1.18, -3.45], "Si103": [-0.38, 3.07, -3.43], "Si115": [0.89, -4.66, -1.33], "Si163": [-1.3, -4.04, 3.17], "O182": [-0.18, -5.1, -0.12], "O225": [0.27, -4.48, 3.34]}}, "other_routes_in_r²SCAN": ["Its end relaxed to quite another structure."], "run_times": ["r²SCAN relaxation in our DFT code (235 atoms): 61 s on 16 vCPUs (AMD EPYC).", "r²SCAN single point with a search for lower states in our DFT code, 4 runs (235 to 237 atoms): 123 to 352 s each on 16 vCPUs (AMD EPYC, Intel Xeon).", "sketches of the reaction's routes from a model of springs: 3 s on 2 vCPUs (AMD EPYC).", "searches for saddles and their ends with a learned potential, and not DFT (237 atoms): 14 s on one shared H100.", "r²SCAN single point in our DFT code, 2 runs (237 atoms): 42 to 45 s each on 16 vCPUs (AMD EPYC).", "r²SCAN relaxation of a reaction's end in our DFT code, 4 runs (237 atoms): 145 to 763 s each on 16 vCPUs (AMD EPYC, Intel Xeon).", "search of the reaction's routes with the learned potential PET-MAD (237 atoms): 1,005 s on 16 vCPUs (Intel Xeon).", "r²SCAN elastic band in our DFT code (237 atoms): 1,457 s on 16 vCPUs (Intel Xeon 6975P-C).", "HSE06 relaxation in our DFT code (235 atoms): 268 s on 16 vCPUs (AMD EPYC).", "HSE06 single point with a search for lower states in our DFT code (235 atoms): 37 s on one H200.", "HSE06 relaxation of a reaction's end in our DFT code, 2 runs (237 atoms): 298 to 351 s each on 16 vCPUs (AMD EPYC, Intel Xeon 6975P-C).", "HSE06 elastic band in our DFT code (237 atoms): 114 s on one H100.", "HSE06 single point with a search for lower states in our DFT code, 3 runs (237 atoms): 34 s each on one H100.", "HISS single point with a search for lower states in our DFT code, 3 runs (237 atoms): 48 to 50 s each on one H100.", "HISS single point with a search for lower states in our DFT code (235 atoms): 57 s on one H200.", "RPBE single point with a search for lower states in our DFT code, 4 runs (235 to 237 atoms): 94 to 189 s each on 16 vCPUs (AMD EPYC, Intel Xeon).", "r²SCAN+rVV10 single point with a search for lower states in our DFT code, 4 runs (235 to 237 atoms): 93 to 214 s each on 16 vCPUs (AMD EPYC, Intel Xeon).", "r²SCAN displacements of hydrogen in our DFT code, 3 runs (237 atoms): 255 to 1,098 s each on 16 vCPUs (AMD EPYC, Intel Xeon)."]}